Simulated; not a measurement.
{"formula": "SrAu5Si2", "space_group": "Immm", "property": "optical response and colour of a metal", "method": {"name": "r²SCAN", "program": "dft", "known_error": "In our tests on 21 metals, its reflectance near 633 nm missed the measured one by 4 percentage points in the median, but by 19 to 28 in copper, TiN and AuAl₂, and in an earlier test by 38 in VN."}, "notes": ["The spectrum is that of independent particles, without local fields or spin–orbit coupling. The free electrons' damping isn't calculated, but taken as 0.1 eV. The transitions between bands are smeared by 0.1 eV, and their lifetimes, which would smooth peaks and dips, are left out.", "A reflectance is a flat surface's at normal incidence, and the colour is that of its mirror reflection in daylight. They and ε are means over polarisations. The film is free-standing and has that mean ε, and the sunlight is AM1.5G. The sphere is far smaller than the wavelength, and a value for a range is a mean over photon energy. The dip is the lowest clear local minimum from 390 to 750 nm, and its place is only rough.", "r²SCAN puts the filled d bands of Au too high, so any transitions from them begin too low, in a true metal by some tenths of an eV.", "The lowest plasmon is taken as the first energy at which ε₁ rises through zero with an ε₂ under 2, or under 5 if that zero is sharp. The strongest peak of energy loss can lie far higher. Over 8 eV ε₁ often grazes zero, so the plasmon can be many eV wide, and another zero could have counted. Its energy hasn't been tested against measurement."], "structure": {"cell": {"a": 4.391, "b": 7.12, "c": 10.059}, "sites": [["Sr", "2a", 0, 0, 0], ["Au", "2d", 0.5, 0, 0.5], ["Au", "8l", 0, 0.2003, 0.3529], ["Si", "4j", 0.5, 0, 0.2562]], "relaxed_in": "r²SCAN", "starting_structure": "a calculated one from the Open Quantum Materials Database"}, "values": {"unscreened_plasma_energy_of_free_electrons_eV": 4.94, "least_unscreened_plasma_energy_over_polarisations_eV": 4.78, "polarisation_of_plasmon_and_onset": "none, as they are those of the mean ε", "lowest_plasmon_eV": 11.94, "interband_onset_eV": null, "reflectance_percent": {"450 nm": 44, "550 nm": 57, "633 nm": 61, "650 nm": 61}, "permittivity_at_633_nm": {"ε1": -5.7, "ε2": 18}, "dip_in_reflectance": {"wavelength_nm": 430, "reflectance_percent": 43}, "interband_ε2": {"0.5 eV": 33, "0.75 eV": 40, "1 eV": 32, "1.25 eV": 22, "1.5 eV": 22, "2 eV": 17, "3 eV": 9.3, "5 eV": 6.0}, "plasmonic_quality_−ε1/ε2_at_633_nm": 0.32, "colour_CIELAB": {"L*": 80, "a*": 0, "b*": 11, "C*": 11}, "sunlight_absorbed_by_an_opaque_piece_percent": 39, "daylight_through_a_10_nm_film_percent": 31, "width_of_hyperbolic_range_eV": 0.0, "absorption_of_a_small_sphere_in_water_um2_per_um3": {"400 to 700 nm": 22, "700 to 1350 nm": 5.6}, "mean_interband_ε2_from_800_to_2500_nm": 30}, "ground_state": {"method": "r²SCAN", "program": "dft", "energy_above_hull_meV_per_atom": 23, "magnetic_order": "none"}, "notes_on_the_results": {"notes": ["The free electrons' plasma energy is 4.94 eV (4.9 along a, 5.1 along b and 4.8 along c). The mean ε₁ first rises through zero at 2.95 eV, but with an ε₂ of 9.2 that is too damped to count as a plasmon. The lowest zero that is sharp, or has little loss, is the plasmon at 11.94 eV.", "The mean ε₂ of the transitions between bands is already over 1 at 0.3 eV, the lowest energy that is looked at, so no onset is given. A clear window, in which it stays under 1 just above the plasmon, is looked for only where the plasmon lies under 5 eV.", "At 633 nm, depending on the polarisation, it reflects 59% along a, 66% along b and 58% along c, a contrast of 8 points.", "The absorption of a small sphere of it in water has no strong, clear peak between 0.5 and 5 eV, but rises to 73 μm² per μm³ by 5 eV. The sphere's plasmon needs ε₁ near −3.5 and a small ε₂.", "From 2.40 eV to 3.24 eV, ε₁ is negative for one polarisation and positive for another, and that is the widest of several such stretches. But to count as hyperbolic it has to be larger in size than ε₂ in both, and no such range is 0.05 eV wide. Within that stretch it comes nearest at 3.00 eV, where ε is 2.5 + 11i along a, 3.2 + 8.5i along b and −4.7 + 8.7i along c."]}, "run_times": {"this_property": ["r²SCAN single point with independent-particle optics (8 atoms, 360 k-points, 110 bands, k·p interpolation between the k-points): 1.9 min on 4 vCPUs (AMD EPYC)."]}}